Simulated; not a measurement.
{"material": "amorphous SiO₂/largely crystalline HfO₂ with an oxide layer of Th", "family": "dipole layers between amorphous silica and largely crystalline hafnia", "design": {"dopant": "Th", "codopant": null, "share": 50}, "added_cations_1e14_per_cm2": {"Th": 7.26}, "method": "Learned potentials made this structure. NEP89 quenched the two films, and PET-MAD relaxed them, and then, with every mass set to 25 u, melted the middle of the stack at 5000 K, held it at 3200 K for 4.5 ps, cooled it to 1400 K in 9 ps and then to 100 K, and relaxed it. r²SCAN at 500 eV (PAW, Γ point, dipole correction) then relaxed it for up to 12 steps, towards 0.12 eV/Å. Atoms tagged 0 stayed where the potentials put them, and those tagged 2 moved as one body. The undoped stacks' and crystalline oxides' values were calculated beforehand in the DFT code, with the same PAW files. A threshold shift is the vacuum step of a blank, which is the same stack with a layer of HfO₂, less this stack's.", "check_against_measurements": "This method missed its check: for six elements, differences between mean shifts were 0.32 V off, where 0.25 was allowed and predicting no change gives 0.44. That supports a large change's direction, and not its size. The other quantities are unchecked. No measured shift was compared for Th.", "limits": "There is no silicon channel, gate metal or fixed charge, and the layer was put at the interface by hand. The potentials have no explicit long-range electrostatics. PET-MAD's energies favour large dipoles more than r²SCAN's do, so it probably exaggerates differences between layers. The slab's free faces can set its gap. The melt's height is fixed by an assumed volume for each oxide, which the added thickness mostly repeats.", "note": "This is one small glass. Its step scatters from glass to glass by 0.6 to 1.2 V, depending on the layer, so only the mean of many is a prediction. A state's shares are as the DFT code divides it among the atoms, and another division would give other shares.", "zero_of_the_shifts": "The blank only adds HfO₂ to HfO₂, which should shift nothing, yet its vacuum step lies 0.26 ± 0.05 V from that of the stack with no layer, for an unknown cause. So the zero of these shifts is unsure by about that much, and those from the blank were mostly more negative than the measured ones.", "threshold_shift_of_all_cells_V": {"mean": -0.469, "standard_error": 0.066, "cells": 127, "mean_from_the_stack_with_no_layer": -0.197}, "r2SCAN": {"vacuum_step_hafnia_less_silica_eV": -0.219, "slab_gap_eV": 4.203, "highest_filled_state_shares": {"O": 0.94, "Si": 0.0, "Hf": 0.05, "Th": 0.01}, "lowest_empty_state_shares": {"O": 0.56, "Si": 0.12, "Hf": 0.08, "Th": 0.24}, "threshold_shift_V": -1.407, "largest_force_left_eV_per_angstrom": 0.064, "dopants": {"Th": {"effective_coordination_number": 5.92, "oxygen_bond_angstrom": 2.349, "share_of_its_oxygens_on_Si": 0.35, "share_of_its_oxygens_on_Hf": 0.56}}, "Si_O_Si_bridges": 42, "oxygens_on_one_Si": 11, "O_O_bonds": 0}, "structure_from_the_learned_potentials": {"cell_angstrom": [10.5, 10.5, 30.0], "elements": "O O O Si O Si Si Si O O O O O O Si O Si Si O O O O O O Si O Si O O Si Si Si O Si O O O Si Si O O O O O O O O Si O O O Si O Si O O O O O O Si O Si O Si O Si O Si O Si O O O O O O O Hf O O O O O O Hf Hf Hf O Hf O Hf O O Hf O O O O O O O O O O Hf O O Hf O O O O Hf O Hf Hf O O O O Hf O Hf O O Hf O O O Hf Hf O O Hf Hf Hf Hf O Hf Hf O O Hf Th O O O Th O Th O Th O Th O O O Th O O O O Th O O Th O", "tags": "101000111111111001111000110001010101111100111011101011100000001001110000112112112122122211111222121211211222112211112222212112211111212222212221111111111111111111111111", "positions_angstrom": [[2.887, 9.278, 12.453], [4.009, 0.845, 5.923], [9.378, 1.791, 13.191], [4.506, 9.771, 6.038], [3.148, 3.468, 6.391], [2.521, 4.906, 6.987], [2.904, 4.854, 9.853], [8.859, 3.01, 9.401], [5.285, 2.224, 13.763], [6.802, 5.953, 14.156], [5.314, 2.549, 18.949], [3.095, 1.287, 12.939], [0.543, 7.932, 10.343], [9.344, 6.077, 14.309], [4.115, 2.647, 12.735], [4.399, 2.02, 8.284], [7.486, 9.611, 6.23], [3.748, 2.042, 9.87], [9.834, 9.815, 13.954], [2.989, 0.649, 10.383], [4.709, 7.758, 11.447], [7.993, 0.663, 6.088], [10.472, 0.589, 6.473], [8.596, 8.468, 5.816], [2.417, 0.234, 11.874], [6.707, 6.016, 10.98], [9.773, 7.464, 6.371], [3.448, 8.718, 5.327], [9.188, 4.302, 8.501], [9.811, 0.27, 12.637], [3.411, 1.947, 6.986], [8.143, 5.042, 14.124], [0.634, 7.739, 5.482], [9.689, 3.129, 12.314], [2.069, 1.305, 7.644], [8.641, 0.072, 11.516], [0.825, 6.631, 12.52], [7.96, 5.054, 11.004], [0.409, 6.456, 11.002], [7.438, 8.414, 12.132], [2.666, 6.396, 6.279], [0.243, 10.16, 8.868], [9.378, 5.818, 10.802], [2.657, 3.253, 9.926], [1.492, 5.503, 10.257], [9.349, 5.873, 6.299], [6.28, 9.732, 10.044], [3.957, 8.086, 12.833], [0.794, 0.328, 11.958], [8.902, 1.745, 8.367], [4.676, 2.453, 11.165], [9.834, 4.478, 7.012], [4.227, 5.465, 10.562], [7.677, 9.384, 10.885], [9.791, 2.766, 10.73], [1.863, 9.152, 7.167], [10.144, 7.732, 7.948], [6.03, 9.548, 5.457], [9.42, 3.087, 6.207], [0.948, 4.583, 7.161], [9.185, 1.55, 6.767], [3.348, 5.159, 8.344], [5.313, 6.668, 10.429], [7.209, 9.273, 7.793], [2.166, 7.961, 6.053], [3.286, 3.954, 13.154], [10.146, 8.687, 9.24], [7.57, 3.708, 10.154], [1.078, 0.036, 7.529], [4.611, 9.432, 7.636], [5.838, 8.989, 8.591], [5.655, 7.423, 8.979], [2.328, 3.929, 18.744], [9.244, 8.073, 16.369], [1.643, 4.422, 24.62], [8.57, 9.318, 19.483], [8.732, 6.48, 20.537], [4.082, 0.913, 24.67], [6.926, 9.773, 20.529], [7.662, 4.16, 19.538], [1.678, 2.675, 22.664], [8.02, 1.181, 20.207], [1.642, 0.922, 24.617], [6.895, 7.916, 24.621], [0.373, 0.96, 20.97], [5.52, 4.416, 23.147], [0.272, 4.418, 23.145], [8.188, 6.165, 24.245], [3.343, 5.176, 16.466], [0.132, 6.253, 20.308], [5.914, 0.993, 16.516], [1.526, 9.814, 20.435], [2.142, 6.732, 19.237], [4.085, 4.415, 24.671], [5.52, 0.914, 23.148], [9.333, 0.918, 24.673], [4.158, 7.703, 17.402], [1.68, 9.666, 22.663], [3.428, 2.342, 16.988], [9.336, 4.417, 24.671], [8.503, 2.421, 17.614], [0.535, 8.118, 20.996], [9.651, 2.67, 22.855], [2.729, 1.231, 19.868], [7.325, 6.676, 18.395], [8.186, 9.664, 24.246], [9.656, 9.67, 22.857], [4.403, 2.664, 22.857], [6.841, 5.987, 20.401], [3.335, 9.25, 19.83], [6.93, 6.167, 22.662], [9.654, 6.167, 22.852], [1.417, 7.21, 16.071], [1.646, 5.843, 17.471], [5.785, 4.376, 21.158], [1.454, 2.614, 17.104], [8.185, 2.667, 24.248], [4.405, 9.664, 22.855], [6.931, 9.661, 22.664], [6.894, 4.419, 24.618], [1.644, 7.915, 24.614], [4.422, 4.052, 17.928], [1.681, 6.163, 22.659], [7.775, 8.504, 17.703], [0.46, 4.398, 21.006], [4.405, 6.164, 22.855], [0.269, 0.92, 23.148], [5.813, 7.841, 20.824], [5.634, 0.821, 20.984], [4.877, 5.607, 19.213], [9.395, 0.807, 18.806], [1.481, 2.701, 20.389], [9.336, 7.915, 24.667], [10.298, 5.729, 18.365], [0.272, 7.916, 23.143], [5.523, 7.914, 23.148], [2.936, 6.164, 24.243], [2.935, 2.666, 24.246], [4.085, 7.914, 24.671], [4.062, 7.438, 19.288], [2.936, 9.663, 24.245], [6.928, 2.665, 22.665], [6.892, 0.915, 24.618], [6.608, 2.65, 20.497], [4.771, 0.293, 14.808], [3.045, 10.186, 16.373], [6.571, 8.204, 16.083], [7.108, 10.418, 14.379], [8.071, 1.466, 15.597], [0.828, 4.277, 16.239], [7.995, 8.227, 14.251], [6.062, 9.517, 18.713], [1.607, 5.332, 14.076], [3.39, 6.819, 13.683], [8.301, 4.696, 17.515], [8.656, 8.7, 9.804], [8.729, 10.393, 17.115], [8.308, 4.253, 12.53], [4.979, 6.611, 15.632], [0.429, 3.854, 12.913], [5.987, 4.724, 16.821], [8.189, 3.811, 15.161], [0.416, 1.204, 16.14], [0.696, 9.442, 16.305], [0.623, 9.971, 18.582], [0.311, 2.327, 18.776], [4.289, 0.488, 18.324], [5.017, 8.633, 13.947]]}, "structure_after_r2SCAN": {"cell_angstrom": [10.5, 10.5, 30.0], "elements": "O O O Si O Si Si Si O O O O O O Si O Si Si O O O O O O Si O Si O O Si Si Si O Si O O O Si Si O O O O O O O O Si O O O Si O Si O O O O O O Si O Si O Si O Si O Si O Si O O O O O O O Hf O O O O O O Hf Hf Hf O Hf O Hf O O Hf O O O O O O O O O O Hf O O Hf O O O O Hf O Hf Hf O O O O Hf O Hf O O Hf O O O Hf Hf O O Hf Hf Hf Hf O Hf Hf O O Hf Th O O O Th O Th O Th O Th O O O Th O O O O Th O O Th O", "tags": "101000111111111001111000110001010101111100111011101011100000001001110000112112112122122211111222121211211222112211112222212112211111212222212221111111111111111111111111", "positions_angstrom": [[2.911, 9.36, 12.437], [4.009, 0.845, 5.923], [9.392, 1.83, 13.124], [4.506, 9.771, 6.038], [3.148, 3.468, 6.391], [2.521, 4.906, 6.987], [2.912, 4.858, 9.864], [8.853, 3.009, 9.396], [5.335, 2.316, 13.693], [6.81, 6.021, 14.023], [5.34, 2.673, 18.761], [3.124, 1.369, 12.869], [0.57, 7.949, 10.307], [9.343, 6.11, 14.287], [4.163, 2.73, 12.674], [4.399, 2.02, 8.284], [7.486, 9.611, 6.23], [3.768, 2.066, 9.854], [9.901, 9.837, 13.832], [3.026, 0.666, 10.34], [4.664, 7.794, 11.353], [7.993, 0.663, 6.088], [10.472, 0.589, 6.473], [8.596, 8.468, 5.816], [2.438, 0.302, 11.827], [6.712, 6.022, 10.953], [9.773, 7.464, 6.371], [3.448, 8.718, 5.327], [9.188, 4.302, 8.501], [9.838, 0.324, 12.551], [3.411, 1.947, 6.986], [8.138, 5.105, 14.034], [0.634, 7.739, 5.482], [9.722, 3.174, 12.272], [2.069, 1.305, 7.644], [8.661, 0.106, 11.441], [0.748, 6.717, 12.508], [7.971, 5.07, 10.948], [0.405, 6.484, 10.986], [7.434, 8.417, 12.05], [2.666, 6.396, 6.279], [0.243, 10.16, 8.868], [9.381, 5.846, 10.733], [2.654, 3.258, 9.912], [1.512, 5.524, 10.277], [9.349, 5.873, 6.299], [6.28, 9.776, 10.009], [3.964, 8.13, 12.759], [0.821, 0.412, 11.875], [8.902, 1.745, 8.367], [4.724, 2.494, 11.108], [9.834, 4.478, 7.012], [4.25, 5.448, 10.552], [7.682, 9.413, 10.842], [9.812, 2.79, 10.694], [1.863, 9.152, 7.167], [10.144, 7.732, 7.948], [6.03, 9.548, 5.457], [9.42, 3.087, 6.207], [0.948, 4.583, 7.161], [9.185, 1.55, 6.767], [3.348, 5.159, 8.344], [5.316, 6.664, 10.417], [7.209, 9.273, 7.793], [2.166, 7.961, 6.053], [3.316, 4.029, 13.045], [10.144, 8.693, 9.234], [7.56, 3.708, 10.127], [1.078, 0.036, 7.529], [4.611, 9.432, 7.636], [5.838, 8.989, 8.591], [5.655, 7.423, 8.979], [2.348, 4.082, 18.57], [9.294, 8.212, 16.248], [1.631, 4.578, 24.421], [8.616, 9.452, 19.348], [8.723, 6.665, 20.347], [4.07, 1.069, 24.471], [6.962, 9.942, 20.357], [7.694, 4.305, 19.394], [1.666, 2.831, 22.464], [8.026, 1.32, 20.045], [1.63, 1.078, 24.418], [6.883, 8.072, 24.422], [0.346, 1.116, 20.761], [5.508, 4.572, 22.948], [0.26, 4.574, 22.946], [8.176, 6.321, 24.046], [3.341, 5.271, 16.276], [0.123, 6.415, 20.161], [5.883, 1.046, 16.379], [1.544, 9.978, 20.263], [2.14, 6.861, 19.116], [4.073, 4.571, 24.472], [5.508, 1.07, 22.949], [9.321, 1.074, 24.474], [4.174, 7.831, 17.295], [1.668, 9.822, 22.464], [3.421, 2.437, 16.845], [9.324, 4.573, 24.471], [8.522, 2.552, 17.479], [0.534, 8.284, 20.812], [9.639, 2.825, 22.656], [2.739, 1.378, 19.743], [7.328, 6.787, 18.206], [8.174, 9.82, 24.047], [9.644, 9.826, 22.658], [4.391, 2.82, 22.658], [6.847, 6.127, 20.213], [3.337, 9.388, 19.639], [6.918, 6.323, 22.462], [9.642, 6.323, 22.652], [1.456, 7.304, 15.94], [1.673, 5.955, 17.373], [5.766, 4.518, 20.958], [1.449, 2.722, 16.915], [8.173, 2.822, 24.048], [4.393, 9.82, 22.656], [6.919, 9.817, 22.465], [6.883, 4.575, 24.418], [1.632, 8.071, 24.415], [4.426, 4.146, 17.748], [1.669, 6.319, 22.459], [7.821, 8.639, 17.58], [0.433, 4.538, 20.819], [4.393, 6.32, 22.655], [0.257, 1.076, 22.948], [5.786, 7.972, 20.632], [5.633, 0.967, 20.784], [4.856, 5.718, 19.012], [9.43, 0.945, 18.675], [1.492, 2.866, 20.2], [9.324, 8.071, 24.468], [10.316, 5.872, 18.219], [0.26, 8.072, 22.943], [5.511, 8.07, 22.948], [2.924, 6.32, 24.044], [2.923, 2.822, 24.047], [4.073, 8.07, 24.472], [4.062, 7.554, 19.174], [2.924, 9.819, 24.046], [6.916, 2.821, 22.465], [6.88, 1.071, 24.418], [6.62, 2.804, 20.314], [4.793, 0.309, 14.651], [3.096, 10.27, 16.179], [6.634, 8.278, 15.945], [7.129, 10.463, 14.254], [8.007, 1.548, 15.507], [0.816, 4.403, 16.103], [8.073, 8.285, 14.166], [6.124, 9.663, 18.547], [1.638, 5.401, 14.017], [3.388, 6.875, 13.593], [8.354, 4.825, 17.368], [8.65, 8.707, 9.767], [8.742, 10.529, 16.995], [8.34, 4.292, 12.467], [5.036, 6.692, 15.566], [0.462, 3.9, 12.851], [6.001, 4.822, 16.663], [8.171, 3.872, 15.055], [0.473, 1.307, 15.946], [0.796, 9.544, 16.148], [0.671, 10.116, 18.4], [0.341, 2.468, 18.585], [4.315, 0.612, 18.201], [5.056, 8.656, 13.834]]}, "run_times": ["melt and quench of 2 cells with the learned potential PET-MAD, 64 runs (168 atoms): 2,776 to 5,001 s each on 4 vCPUs (AMD EPYC, Intel Xeon).", "r²SCAN relaxation, 127 runs (168 atoms): 162 to 802 s each on 16 vCPUs (AMD EPYC, Intel Xeon).", "HSE06 single point, 4 runs (168 atoms): 509 to 933 s each on 16 vCPUs (AMD EPYC, Intel Xeon)."]}